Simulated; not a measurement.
{"formula": "MgGaN", "space_group": "P4/nmm", "property": "Seebeck coefficient against doping and temperature", "of": {"carriers": "electrons"}, "method": {"name": "Boltzmann equation at a constant relaxation time, on r²SCAN's bands with spin–orbit coupling", "program": "The DFT code and BoltzTraP2 26.3.1", "known_error": "In our tests on six undoped semimetals at 300 K, it had the wrong sign in four, and missed the measured coefficients by 9 to 177 μV/K. In later tests with the DFT code on ScAs and WSi₂, whose bands overlap by over 1 eV, it had the right signs, and missed their small coefficients by up to 7 μV/K. Our only test on a doped crystal whose bands overlap by over 0.1 eV in r²SCAN was Cu₃SbSe₄, which is really a semiconductor, and there it missed measured coefficients by up to 340 μV/K."}, "notes": ["Each mass is that of one parabolic band with as many electrons and the same conductivity or Seebeck coefficient. Those are of the electrons alone, and count the undoped crystal's own among them. The Seebeck mass is null where no such band was found.", "While one sign of carrier conducts, the coefficient depends on how the relaxation time changes with energy, and not on its length. The second set of values has scattering in proportion to the density of states, which in doped crystals missed measurements by more, nearly always falling short, and sometimes had the wrong sign. Among undoped semimetals it had the measured sign in CoSi, NbP, NbAs, TaAs and ScAs, but on r²SCAN's bands not in Fe₂VAl.", "Doping only moves the Fermi level in the static crystal's bands, which is crude at 10²¹ per cm³. Phonon drag and polarons are left out, and whether the crystal can be so doped or so heated isn't calculated."], "caution": "Some of these results are doubtful; see the notes after them.", "values": {"net_doping_per_cm3": [1e+18, 1e+19, 1e+20, 1e+21], "seebeck_coefficient_microvolt_per_K": {"300 K": [-1, -1, -1, -2], "600 K": [-4, -4, -4, -4], "900 K": [-6, -6, -6, -6]}, "seebeck_coefficient_with_scattering_by_density_of_states_microvolt_per_K": {"300 K": [-3, -3, -3, -3], "600 K": [-5, -5, -5, -5], "900 K": [-8, -8, -8, -7]}, "seebeck_coefficient_by_axis_microvolt_per_K": {"a": {"300 K": [-1, -1, -1, -2], "600 K": [-4, -4, -4, -4], "900 K": [-6, -6, -6, -6]}, "c": {"300 K": [3, 3, 3, 1], "600 K": [5, 5, 5, 2], "900 K": [7, 7, 7, -1]}}, "conductivity_over_relaxation_time_1e18_per_ohm_m_s": {"300 K": [760, 760, 760, 790], "600 K": [760, 760, 770, 790], "900 K": [760, 760, 770, 790]}, "conductivity_over_relaxation_time_by_axis_1e18_per_ohm_m_s": {"a": {"300 K": [1100, 1100, 1100, 1200], "600 K": [1100, 1100, 1100, 1200], "900 K": [1100, 1100, 1100, 1200]}, "c": {"300 K": [12, 12, 12, 11], "600 K": [12, 12, 12, 11], "900 K": [12, 12, 12, 11]}}, "undoped_seebeck_coefficient_microvolt_per_K": {"300 K": -1, "600 K": -4, "900 K": -6}, "undoped_seebeck_coefficient_with_scattering_by_density_of_states_microvolt_per_K": {"300 K": -3, "600 K": -5, "900 K": -8}, "undoped_seebeck_coefficient_by_axis_microvolt_per_K": {"a": {"300 K": -1, "600 K": -4, "900 K": -6}, "c": {"300 K": 3, "600 K": 5, "900 K": 7}}, "undoped_conductivity_over_relaxation_time_1e18_per_ohm_m_s": {"300 K": 760, "600 K": 760, "900 K": 760}, "undoped_conductivity_over_relaxation_time_by_axis_1e18_per_ohm_m_s": {"a": {"300 K": 1100, "600 K": 1100, "900 K": 1100}, "c": {"300 K": 12, "600 K": 12, "900 K": 12}}, "undoped_carriers_of_each_sign_per_cm3": {"300 K": 4.8e+21, "600 K": 4.8e+21, "900 K": 4.8e+21}, "fermi_level_above_the_conduction_band_bottom_eV": {"300 K": [1.51, 1.51, 1.52, 1.66], "600 K": [1.51, 1.51, 1.52, 1.66], "900 K": [1.51, 1.51, 1.53, 1.66]}, "conductivity_mass_in_electron_masses": {"300 K": [0.29, 0.29, 0.29, 0.3], "600 K": [0.29, 0.29, 0.29, 0.3], "900 K": [0.29, 0.29, 0.29, 0.3]}, "seebeck_mass_in_electron_masses": {"300 K": [null, null, null, null], "600 K": [0.38, 0.38, 0.38, 0.37], "900 K": [0.38, 0.38, 0.38, 0.37]}, "highest_power_factor_over_relaxation_time_1e10_W_per_m_K2_s": {"300 K": 0.71, "600 K": 1.2, "900 K": 2.7}, "doping_at_that_power_factor_per_cm3": {"300 K": 4e+20, "600 K": 3e+20, "900 K": 1e+17}, "seebeck_coefficient_at_that_power_factor_microvolt_per_K": {"300 K": -3, "600 K": -4, "900 K": -6}, "overlap_of_these_bands_eV": 3.57}, "structure": {"origin_choice": 2, "cell": {"a": 3.176, "c": 7.443}, "sites": [["Mg", "2c", 0.25, 0.25, 0.1271], ["Ga", "2c", 0.25, 0.25, 0.5909], ["N", "2c", 0.25, 0.25, 0.8401]], "relaxed_in": "r²SCAN", "starting_structure": "a guess, made by putting other elements into another crystal's structure, and relaxing or resizing it with learned potentials"}, "ground_state": {"method": "r²SCAN", "program": "dft", "energy_above_hull_meV_per_atom": 70, "magnetic_order": "none"}, "notes_on_the_results": {"notes": ["The undoped crystal's own electrons and holes change the coefficient by 10 μV/K or more up to 10²¹ per cm³ at 300 K, up to 10²¹ at 600 K and up to 10²¹ at 900 K, and the second set's often at heavier doping and lower temperature too. Those values hang on the overlap, and on giving electrons and holes the same relaxation time. r²SCAN can close a real gap.", "The bands have an overlap of 3.57 eV, against an overlap of 3.57 eV without spin–orbit coupling. A narrow gap or an overlap can change much with the method, and these results with it.", "Within 0.3 eV of their bottom, the conduction bands have minima at M (one valley, shared by 2 bands) and at a point near k = (0.5, 0.5, 0.42) (2 valleys, 0.15 eV higher). Here k is in the reciprocal axes of the conventional cell. Valleys with a barrier of under 15 meV between them count as one.", "BoltzTraP2 interpolated the bands from 819 k-points that symmetry leaves distinct, and misses further points in and around the overlap by about 10 meV.", "If the real crystal has a gap, even HSE06 may leave it too narrow or closed, since the structure was relaxed without one, which can move the bonds that set it.", "The undoped values hang on the overlap, and the coefficient above all on the assumption that electrons and holes have the same relaxation time.", "The values without an axis are for grains of all orientations side by side. It can conduct under 5% as well along c as it does at best, so the coefficient there is of little use, and a few carriers of the other sign can set it.", "The highest power factor is sought among the dopings of 10¹⁷ to 10²¹ per cm³ that give the coefficient the carriers' own sign, and leave the Fermi level within 0.5 eV of the overlap. At 900 K it is still rising at one of those limits. At 300, 600 and 900 K its coefficient is under 100 μV/K in size, so the carriers' own conduction of heat would leave a poor thermoelectric."]}, "run_times": {"this_property": ["r²SCAN+SOC single point with band energies, 4 runs (6 atoms, 648 k-points): from 11 s (bands at 60 k-points) to 15 s (bands at 257 k-points) on 16 vCPUs (AMD EPYC), summing to 52 s.", "BoltzTraP2, band interpolation and Boltzmann transport (6 atoms, 9 bands, 819 irreducible k-points): 35 s on 4 vCPUs (AMD EPYC).", "BoltzTraP2, band interpolation and search for valleys (6 atoms, 9 bands, 819 irreducible k-points): 31 s on 4 vCPUs (AMD EPYC).", "Together these used 18 vCPU-minutes."]}}